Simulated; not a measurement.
{"formula": "C7H17NaO10", "space_group": "P2_1", "property": "effective masses", "method": {"name": "r²SCAN+rVV10 without spin–orbit coupling or phonons, as the bare bands' conductivity masses, averaged over each edge's carriers at 300 K", "program": "The DFT code and BoltzTraP2 26.3.1"}, "notes": ["The layers lie in the ab plane.", "A carrier's mass is the harmonic mean over directions.", "The distance to the next band is the least at one k-point, among the states within 0.1 eV of the edge.", "A density-of-states mass gives the effective density of states at 300 K, and can lie under the conductivity mass where a band isn't parabolic.", "Values are capped at 50 mₑ. A heavier mass is only rough, and the interpolation's noise can make it far too light.", "Coordinates of k are in the reciprocal axes of the conventional cell.", "The remaining notes are on the crystal's structure and ground state.", "The gap in r²SCAN+rVV10 is typically 20 to 30% too narrow, by our tests."], "caution": "Some of these results are doubtful; see the notes after them.", "values": {"electron_mass_mₑ": 9.0, "electron_masses_by_direction_mₑ": {"along b": 3.2, "along a": 49, "normal to the ab plane": "over 50"}, "electron_mass_within_layers_mₑ": 6.0, "electron_density_of_states_mass_mₑ": 10, "effective_density_of_conduction_states_at_300_K_per_cm3": 8e+20, "conduction_bottom_at": "near k = (0.1, 0, 0.16)", "distance_to_the_next_conduction_band_eV": 0.06, "hole_mass_mₑ": 30, "hole_masses_by_direction_mₑ": {"at 20° from [101]": 20, "along b": 35, "at 10° from [10−1]": 48}, "hole_mass_within_layers_mₑ": 33, "hole_density_of_states_mass_mₑ": 13, "effective_density_of_valence_states_at_300_K_per_cm3": 1.2e+21, "valence_top_at": "zone-boundary point k = (0, 0, 0.5)", "distance_to_the_next_valence_band_eV": 0.0}, "structure": {"cell": {"a": 6.05, "b": 9.078, "c": 10.442, "beta": 102.52}, "sites": [["Na", "2a", 0.0054, -0.0004, 0.3027], ["H", "2a", -0.0027, 0.8662, 0.7686], ["H", "2a", 0.0356, 0.1528, 0.0923], ["H", "2a", 0.0231, 0.1801, 0.7868], ["H", "2a", 0.0957, 0.3184, 0.4662], ["H", "2a", 0.1996, 0.4725, 0.1224], ["H", "2a", 0.2379, 0.2202, 0.7343], ["H", "2a", 0.2307, 0.7208, 0.5411], ["H", "2a", 0.2377, 0.0411, 0.9372], ["H", "2a", 0.2476, 0.3079, 0.9417], ["H", "2a", 0.3074, 0.5587, 0.2499], ["H", "2a", 0.3624, 0.9246, 0.7765], ["H", "2a", 0.3873, 0.9513, 0.0796], ["H", "2a", 0.3863, 0.2216, 0.271], ["H", "2a", 0.432, 0.7999, 0.3734], ["H", "2a", 0.4169, 0.6766, 0.9709], ["H", "2a", 0.4735, 0.5064, 0.6859], ["H", "2a", 0.4251, 0.3939, 0.424], ["C", "2a", 0.2314, 0.8325, 0.5817], ["C", "2a", 0.2912, 0.0501, 0.0439], ["C", "2a", 0.2936, 0.8198, 0.733], ["C", "2a", 0.3644, 0.0863, 0.5463], ["C", "2a", 0.4025, 0.923, 0.526], ["C", "2a", 0.4399, 0.1861, 0.0781], ["C", "2a", 0.4693, 0.6988, 0.7736], ["O", "2a", 0.0154, 0.8977, 0.5353], ["O", "2a", 0.0988, 0.0541, 0.1017], ["O", "2a", 0.0985, 0.7807, 0.7803], ["O", "2a", 0.1242, 0.2618, 0.7775], ["O", "2a", 0.1615, 0.5254, 0.1962], ["O", "2a", 0.2465, 0.1578, 0.455], ["O", "2a", 0.3116, 0.3164, 0.0365], ["O", "2a", 0.3665, 0.5634, 0.725], ["O", "2a", 0.3696, 0.8977, 0.3884], ["O", "2a", 0.4558, 0.1396, 0.6586]], "relaxed_in": "r²SCAN+rVV10", "starting_structure": "a measured one from the Crystallography Open Database"}, "ground_state": {"method": "r²SCAN+rVV10", "program": "dft", "energy_above_hull_meV_per_atom": 147, "magnetic_order": "none"}, "notes_on_the_results": {"notes": ["The conduction band comes within 0.02 eV of its bottom at the zone-boundary point k = (0, 0, 0.5) too.", "Electrons, whose edge lies at a point near k = (0.1, 0, 0.16): 3.21 mₑ along b, 48.9 along a and 480 normal to the ab plane, with a harmonic mean of 8.98. Within the layers the mass runs from 3.21 mₑ along b to 48.9 along a, with a harmonic mean of 6.03. Their band comes within 0.02 eV of that edge at the zone-boundary point k = (0, 0, 0.5), where the gap counts as direct. Their density-of-states mass, with all bands and valleys, is 10.1 mₑ. At the edge's own wavevector, the next band lies 0.23 eV higher. Among the states within 0.1 eV of the edge, that vertical distance falls to about 0.06 eV.", "The remaining notes are on the crystal's structure and ground state.", "Its volume ends 6% smaller than in the measured structure from which it began. The calculation leaves out thermal and zero-point expansion."], "on_the_method": {"known_error": "We have no test on bands as narrow as its electrons' and holes', whose masses depend strongly on the functional, and whose real carriers often hop as small polarons."}}, "run_times": {"this_property": ["r²SCAN+rVV10 single point with band energies, 6 runs (70 atoms, 20 k-points): from 14 s (bands at 1 k-point) to 3.2 min (bands at 320 k-points) on 16 vCPUs (AMD EPYC), summing to 9.9 min.", "BoltzTraP2, band interpolation and Boltzmann transport (70 atoms, 7 bands, 422 irreducible k-points): 4 s on 4 vCPUs (Intel Xeon).", "Together these used 2.7 vCPU-hours."]}}